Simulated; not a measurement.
{"formula": "Sc3In", "space_group": "Pm-3m", "property": "magnetic ground state among collinear orders", "method": {"name": "r²SCAN", "program": "dft", "known_error": "On metals with no moment on V to Ni or in an f shell in our tests, it told rightly whether a magnet has a net moment or is an antiferromagnet in 4 of 7, gave moments to 7 of 18 that have no magnetic order, and made weak magnets' moments several times too large. Its competing phases and elements may have used one too. Put on one zero, their energies agreed within 0.13 meV per atom in nine of ten, but about one magnetic run in fifty ended in another state."}, "notes": ["The moments are spins alone, and a site's is that within a sphere whose radius is about 0.4 of its atom's shortest bond.", "The polarisation is averaged over about 0.1 eV.", "A real form can lie above another if it is made at high pressure or temperature. DFT can also misrank two forms, as r²SCAN puts rutile above anatase, and hcp Co above bcc.", "r²SCAN can give a metal moments that are too large, or that the real one lacks, and can choose the wrong order."], "caution": "Some of these results are doubtful; see the notes after them.", "structure": {"cell": {"a": 4.525}, "sites": [["Sc", "3c", 0, 0.5, 0.5], ["In", "1a", 0, 0, 0]], "relaxed_in": "r²SCAN", "starting_structure": "a calculated one from the Materials Project"}, "values": {"magnetic_order": "ferromagnetic", "kind_of_order_is_decided_in_this_method": true, "net_moment_μB_per_formula_unit": 1.9, "magnetisation_T": 0.24, "site_moments_μB": {"Sc": 0.48, "In": -0.07}, "spin_polarisation_at_fermi_level_percent": 72, "list_of_orders": [{"order": "parallel spins", "energy_meV_per_magnetic_atom": 0}, {"order": "spins opposed in 1/3 of the Sc–Sc pairs at 3.20 Å and 1/3 at 4.52 Å (0.2 to 0.6 μB on Sc)", "energy_meV_per_magnetic_atom": 17.9}, {"order": "spins opposed in 1/3 of the Sc–Sc pairs at 4.52 Å (0.6 μB on only 1/3 of the Sc)", "energy_meV_per_magnetic_atom": 21}, {"order": "no moments", "energy_meV_per_magnetic_atom": 66}]}, "measured": ["Measured on Sc3In (P63/mmc): ordered moment 0.051 μB (for Sc, magnetisation).", "Measured on Sc3In (P63/mmc): ordered moment 0.045 μB (for Sc, zero-field magnetization extrapolated to T = 0).", "Measured on Sc3In (P63/mmc): ordered moment 0.066 μB (for Sc, magnetisation).", "Measured on Sc3In (P63/mmc): saturation moment per atom 0.0413 μB.", "Measured on Sc3In (hexagonal, P63/mmc): saturation moment per atom 0.045 μB.", "Measured on Sc3In (P63/mmc): saturation moment per atom 0.038 μB (approximate)."], "ground_state": {"method": "r²SCAN", "program": "dft", "energy_above_hull_meV_per_atom": 17}, "notes_on_the_results": {"notes": ["By their coarse meshes of k-points, the list's energies can be several meV off.", "The crystal lies 17 meV per atom above another structure of this formula, a measured one (COD 2310365) in space group P6_3/mmc.", "This is the lowest state found from six collinear starts. The list's distances and energies, per Sc, are from rougher runs with fewer k-points, on the structure relaxed from parallel spins. With the two compared states relaxed and with the full k-points, the best other state lies 10.9 meV per Sc higher."]}}